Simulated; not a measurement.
{"material": "amorphous Sr₀.₆Zr₀.₄O₁.₀₂N₀.₂₅ on GaN", "family": "amorphous insulators on GaN and silicon carbide", "design": {"channel": "GaN", "host": "Sr", "guest": "Zr", "share": 0.4, "nitrogen": 0.2}, "what": "one periodic stack of amorphous Sr₀.₆Zr₀.₄O₁.₀₂N₀.₂₅ and GaN(0001), with two interfaces", "formula": "Ga120Sr29Zr19H18N134O55", "method": "Quenched from the melt with the learned potential PET-MAD, and partly relaxed in r²SCAN with the channel's inner planes held. The barriers use this stack's line-up, HSE06 edges for the channel, and dielectric-dependent PBE0 edges for the vibrating glass. The channel is two mirrored halves, whose backs are capped with hydrogen and face each other across a gap.", "check_against_measurements": {"summary": "Barriers for holes were compared with 18 photoemission values from three groups, mostly of simple oxides on GaN. A change of insulator within one group's values was 0.63 eV off, against 1.03 eV for predicting no change, but among the metal oxides alone it was hardly better than predicting no change. Barriers for electrons failed the same check (1.6 eV off, no better than no change), and oxynitrides, the interface's own dipole and the other properties are unchecked.", "properties": {"barrier for holes": {"bar": "missed, with an error in a change of 0.63 eV, where 0.5 was allowed and predicting no change gives 1.03", "least_change_taken_as_resolved": "0.65 eV"}}, "failed": {"barrier for electrons": "an error in a change of 1.63 eV, against a bar of 0.50 and 1.60 for predicting no change"}}, "known_limit": "Against 12 measured cases on GaN and SiC, ten of this method's conduction edges were within about 0.8 eV, as often high as low. MgO's was about 3 eV too low, and that of an oxide of Al and Ti 1.5 eV too high. So a change in the barrier for electrons between insulators was no better than predicting none.", "caveats": ["By our own rule, a cell is partly crystallised if its cations' strongest Bragg peak is over half a perfect crystal's. Glassy ones have 0.15 to 0.4 of it, and some lie between.", "The hybrid's gaps of these glasses can miss those of real films by about 2 eV either way. Silica's is 9.9 eV against a measured 8.9 (Afanas'ev and Stesmans, 2000), and MgO's barriers on GaN are 2.3 eV for holes and 0.1 for electrons, against a measured 1.2 and 2.8 (Supardan and colleagues, 2019)."], "quench_ps": 13.8, "partly_crystallised": false, "strongest_bragg_peak_of_the_cations": 0.411, "barriers_ev": {"electrons": 0.571, "holes": 0.093}, "r2scan_gap_at_one_k_point_ev": 0.045, "largest_force_left_ev_angstrom": 0.232, "structure_from_learned_potential": {"lattice_angstrom": [[9.567, 5.524, 0.0], [-9.567, 5.524, 0.0], [0.0, 0.0, 52.486]], "sites_fractional": [["Ga", 0.0079, 0.501, 0.5321], ["Ga", 0.1634, 0.8307, 0.5332], ["Ga", 0.0013, 0.9978, 0.5363], ["Ga", 0.178, 0.3349, 0.5336], ["Ga", 0.3393, 0.6769, 0.5335], ["Ga", 0.3329, 0.1855, 0.535], ["Ga", 0.4821, 0.4779, 0.5344], ["Ga", 0.6636, 0.8364, 0.5369], ["Ga", 0.4969, 0.0113, 0.5372], ["Ga", 0.6729, 0.3397, 0.5364], ["Ga", 0.8289, 0.6682, 0.5235], ["Ga", 0.8506, 0.1704, 0.5362], ["N", 0.1713, 0.6704, 0.5212], ["N", 0.3285, 0.0079, 0.5244], ["N", 0.1608, 0.1629, 0.5216], ["N", 0.3352, 0.5084, 0.5216], ["N", 0.5032, 0.8458, 0.5232], ["N", 0.5087, 0.3314, 0.521], ["N", 0.6551, 0.66, 0.5247], ["N", 0.8335, 0.9952, 0.5231], ["N", 0.6755, 0.1717, 0.5256], ["N", 0.8378, 0.5026, 0.5222], ["N", 0.9995, 0.8342, 0.521], ["N", 0.0096, 0.3364, 0.5216], ["Ga", 0.1678, 0.6672, 0.4842], ["Ga", 0.3341, 0.0022, 0.4857], ["Ga", 0.1657, 0.1658, 0.4846], ["Ga", 0.3326, 0.501, 0.4844], ["Ga", 0.5007, 0.8359, 0.4855], ["Ga", 0.5013, 0.3325, 0.4844], ["Ga", 0.6608, 0.6663, 0.4843], ["Ga", 0.8337, 0.9996, 0.4858], ["Ga", 0.6681, 0.1667, 0.4864], ["Ga", 0.8332, 0.4963, 0.4838], ["Ga", 0.0037, 0.8376, 0.4835], ["Ga", 0.001, 0.3323, 0.4846], ["N", 0.0, 0.5, 0.4729], ["N", 0.1667, 0.8333, 0.4729], ["N", 0.0, 0.0, 0.4729], ["N", 0.1667, 0.3333, 0.4729], ["N", 0.3333, 0.6667, 0.4729], ["N", 0.3333, 0.1667, 0.4729], ["N", 0.5, 0.5, 0.4729], ["N", 0.6667, 0.8333, 0.4729], ["N", 0.5, 0.0, 0.4729], ["N", 0.6667, 0.3333, 0.4729], ["N", 0.8333, 0.6667, 0.4729], ["N", 0.8333, 0.1667, 0.4729], ["Ga", 0.0, 0.5, 0.4356], ["Ga", 0.1667, 0.8333, 0.4356], ["Ga", 0.0, 0.0, 0.4356], ["Ga", 0.1667, 0.3333, 0.4356], ["Ga", 0.3333, 0.6667, 0.4356], ["Ga", 0.3333, 0.1667, 0.4356], ["Ga", 0.5, 0.5, 0.4356], ["Ga", 0.6667, 0.8333, 0.4356], ["Ga", 0.5, 0.0, 0.4356], ["Ga", 0.6667, 0.3333, 0.4356], ["Ga", 0.8333, 0.6667, 0.4356], ["Ga", 0.8333, 0.1667, 0.4356], ["N", 0.1667, 0.6667, 0.4234], ["N", 0.3333, 1.0, 0.4234], ["N", 0.1667, 0.1667, 0.4234], ["N", 0.3333, 0.5, 0.4234], ["N", 0.5, 0.8333, 0.4234], ["N", 0.5, 0.3333, 0.4234], ["N", 0.6667, 0.6667, 0.4234], ["N", 0.8333, 1.0, 0.4234], ["N", 0.6667, 0.1667, 0.4234], ["N", 0.8333, 0.5, 0.4234], ["N", 0.0, 0.8333, 0.4234], ["N", 1.0, 0.3333, 0.4234], ["Ga", 0.1667, 0.6667, 0.3861], ["Ga", 0.3333, 1.0, 0.3861], ["Ga", 0.1667, 0.1667, 0.3861], ["Ga", 0.3333, 0.5, 0.3861], ["Ga", 0.5, 0.8333, 0.3861], ["Ga", 0.5, 0.3333, 0.3861], ["Ga", 0.6667, 0.6667, 0.3861], ["Ga", 0.8333, 1.0, 0.3861], ["Ga", 0.6667, 0.1667, 0.3861], ["Ga", 0.8333, 0.5, 0.3861], ["Ga", 0.0, 0.8333, 0.3861], ["Ga", 1.0, 0.3333, 0.3861], ["N", 0.0, 0.5, 0.3739], ["N", 0.1667, 0.8333, 0.3739], ["N", 0.0, 0.0, 0.3739], ["N", 0.1667, 0.3333, 0.3739], ["N", 0.3333, 0.6667, 0.3739], ["N", 0.3333, 0.1667, 0.3739], ["N", 0.5, 0.5, 0.3739], ["N", 0.6667, 0.8333, 0.3739], ["N", 0.5, 0.0, 0.3739], ["N", 0.6667, 0.3333, 0.3739], ["N", 0.8333, 0.6667, 0.3739], ["N", 0.8333, 0.1667, 0.3739], ["Ga", 0.0, 0.5, 0.3366], ["Ga", 0.1667, 0.8333, 0.3366], ["Ga", 0.0, 0.0, 0.3366], ["Ga", 0.1667, 0.3333, 0.3366], ["Ga", 0.3333, 0.6667, 0.3366], ["Ga", 0.3333, 0.1667, 0.3366], ["Ga", 0.5, 0.5, 0.3366], ["Ga", 0.6667, 0.8333, 0.3366], ["Ga", 0.5, 0.0, 0.3366], ["Ga", 0.6667, 0.3333, 0.3366], ["Ga", 0.8333, 0.6667, 0.3366], ["Ga", 0.8333, 0.1667, 0.3366], ["N", 0.1667, 0.6667, 0.3244], ["N", 0.3333, 1.0, 0.3244], ["N", 0.1667, 0.1667, 0.3244], ["N", 0.3333, 0.5, 0.3244], ["N", 0.5, 0.8333, 0.3244], ["N", 0.5, 0.3333, 0.3244], ["N", 0.6667, 0.6667, 0.3244], ["N", 0.8333, 1.0, 0.3244], ["N", 0.6667, 0.1667, 0.3244], ["N", 0.8333, 0.5, 0.3244], ["N", 0.0, 0.8333, 0.3244], ["N", 1.0, 0.3333, 0.3244], ["H", 0.3333, 1.0, 0.305], ["H", 0.1667, 0.1667, 0.305], ["H", 0.3333, 0.5, 0.305], ["H", 0.5, 0.8333, 0.305], ["H", 0.6667, 0.6667, 0.305], ["H", 0.6667, 0.1667, 0.305], ["H", 0.8333, 0.5, 0.305], ["H", 0.0, 0.8333, 0.305], ["H", 1.0, 0.3333, 0.305], ["Ga", 0.0246, 0.503, 0.9985], ["Ga", 0.1704, 0.8335, 0.9969], ["Ga", 0.0007, 0.003, 0.0058], ["Ga", 0.1694, 0.3563, 0.9987], ["Ga", 0.3167, 0.6486, 0.0014], ["Ga", 0.3303, 0.1675, 0.9986], ["Ga", 0.5056, 0.5053, 0.9993], ["Ga", 0.6636, 0.8314, 0.9996], ["Ga", 0.4949, 0.9995, 0.0021], ["Ga", 0.6698, 0.3334, 0.0074], ["Ga", 0.837, 0.6646, 0.996], ["Ga", 0.8299, 0.1705, 0.9985], ["N", 0.1663, 0.6747, 0.014], ["N", 0.3288, 0.0024, 0.0123], ["N", 0.1664, 0.1773, 0.0102], ["N", 0.3429, 0.4988, 0.0142], ["N", 0.4929, 0.8265, 0.011], ["N", 0.5009, 0.3342, 0.0113], ["N", 0.6744, 0.67, 0.0113], ["N", 0.8304, 0.0018, 0.0111], ["N", 0.6652, 0.164, 0.0138], ["N", 0.8435, 0.4999, 0.0101], ["N", 0.0015, 0.8345, 0.0107], ["N", 0.9931, 0.3267, 0.0129], ["Ga", 0.1666, 0.6682, 0.0501], ["Ga", 0.3314, 0.9993, 0.0492], ["Ga", 0.1685, 0.1705, 0.0493], ["Ga", 0.3346, 0.4998, 0.0503], ["Ga", 0.4984, 0.8312, 0.0491], ["Ga", 0.4979, 0.3337, 0.0498], ["Ga", 0.668, 0.667, 0.0487], ["Ga", 0.8315, 0.0005, 0.0497], ["Ga", 0.667, 0.1649, 0.0508], ["Ga", 0.838, 0.503, 0.0492], ["Ga", 0.0008, 0.8313, 0.049], ["Ga", 0.9991, 0.3326, 0.0495], ["N", 0.0, 0.5, 0.0617], ["N", 0.1667, 0.8333, 0.0617], ["N", 0.0, 0.0, 0.0617], ["N", 0.1667, 0.3333, 0.0617], ["N", 0.3333, 0.6667, 0.0617], ["N", 0.3333, 0.1667, 0.0617], ["N", 0.5, 0.5, 0.0617], ["N", 0.6667, 0.8333, 0.0617], ["N", 0.5, 0.0, 0.0617], ["N", 0.6667, 0.3333, 0.0617], ["N", 0.8333, 0.6667, 0.0617], ["N", 0.8333, 0.1667, 0.0617], ["Ga", 0.0, 0.5, 0.099], ["Ga", 0.1667, 0.8333, 0.099], ["Ga", 0.0, 0.0, 0.099], ["Ga", 0.1667, 0.3333, 0.099], ["Ga", 0.3333, 0.6667, 0.099], ["Ga", 0.3333, 0.1667, 0.099], ["Ga", 0.5, 0.5, 0.099], ["Ga", 0.6667, 0.8333, 0.099], ["Ga", 0.5, 0.0, 0.099], ["Ga", 0.6667, 0.3333, 0.099], ["Ga", 0.8333, 0.6667, 0.099], ["Ga", 0.8333, 0.1667, 0.099], ["N", 0.1667, 0.6667, 0.1112], ["N", 0.3333, 1.0, 0.1112], ["N", 0.1667, 0.1667, 0.1112], ["N", 0.3333, 0.5, 0.1112], ["N", 0.5, 0.8333, 0.1112], ["N", 0.5, 0.3333, 0.1112], ["N", 0.6667, 0.6667, 0.1112], ["N", 0.8333, 1.0, 0.1112], ["N", 0.6667, 0.1667, 0.1112], ["N", 0.8333, 0.5, 0.1112], ["N", 0.0, 0.8333, 0.1112], ["N", 1.0, 0.3333, 0.1112], ["Ga", 0.1667, 0.6667, 0.1484], ["Ga", 0.3333, 1.0, 0.1484], ["Ga", 0.1667, 0.1667, 0.1484], ["Ga", 0.3333, 0.5, 0.1484], ["Ga", 0.5, 0.8333, 0.1484], ["Ga", 0.5, 0.3333, 0.1484], ["Ga", 0.6667, 0.6667, 0.1484], ["Ga", 0.8333, 1.0, 0.1484], ["Ga", 0.6667, 0.1667, 0.1484], ["Ga", 0.8333, 0.5, 0.1484], ["Ga", 0.0, 0.8333, 0.1484], ["Ga", 1.0, 0.3333, 0.1484], ["N", 0.0, 0.5, 0.1606], ["N", 0.1667, 0.8333, 0.1606], ["N", 0.0, 0.0, 0.1606], ["N", 0.1667, 0.3333, 0.1606], ["N", 0.3333, 0.6667, 0.1606], ["N", 0.3333, 0.1667, 0.1606], ["N", 0.5, 0.5, 0.1606], ["N", 0.6667, 0.8333, 0.1606], ["N", 0.5, 0.0, 0.1606], ["N", 0.6667, 0.3333, 0.1606], ["N", 0.8333, 0.6667, 0.1606], ["N", 0.8333, 0.1667, 0.1606], ["Ga", 0.0, 0.5, 0.1979], ["Ga", 0.1667, 0.8333, 0.1979], ["Ga", 0.0, 0.0, 0.1979], ["Ga", 0.1667, 0.3333, 0.1979], ["Ga", 0.3333, 0.6667, 0.1979], ["Ga", 0.3333, 0.1667, 0.1979], ["Ga", 0.5, 0.5, 0.1979], ["Ga", 0.6667, 0.8333, 0.1979], ["Ga", 0.5, 0.0, 0.1979], ["Ga", 0.6667, 0.3333, 0.1979], ["Ga", 0.8333, 0.6667, 0.1979], ["Ga", 0.8333, 0.1667, 0.1979], ["N", 0.1667, 0.6667, 0.2101], ["N", 0.3333, 1.0, 0.2101], ["N", 0.1667, 0.1667, 0.2101], ["N", 0.3333, 0.5, 0.2101], ["N", 0.5, 0.8333, 0.2101], ["N", 0.5, 0.3333, 0.2101], ["N", 0.6667, 0.6667, 0.2101], ["N", 0.8333, 1.0, 0.2101], ["N", 0.6667, 0.1667, 0.2101], ["N", 0.8333, 0.5, 0.2101], ["N", 0.0, 0.8333, 0.2101], ["N", 1.0, 0.3333, 0.2101], ["H", 0.3333, 1.0, 0.2296], ["H", 0.1667, 0.1667, 0.2296], ["H", 0.3333, 0.5, 0.2296], ["H", 0.5, 0.8333, 0.2296], ["H", 0.6667, 0.6667, 0.2296], ["H", 0.6667, 0.1667, 0.2296], ["H", 0.8333, 0.5, 0.2296], ["H", 0.0, 0.8333, 0.2296], ["H", 1.0, 0.3333, 0.2296], ["Zr", 0.9274, 0.764, 0.7043], ["O", 0.2903, 0.014, 0.7312], ["O", 0.3161, 0.1588, 0.9638], ["N", 0.9262, 0.1846, 0.5698], ["Sr", 0.5191, 0.432, 0.7296], ["Sr", 0.9744, 0.123, 0.7079], ["O", 0.2569, 0.835, 0.774], ["O", 0.6665, 0.8494, 0.9637], ["Zr", 0.0475, 0.7034, 0.6439], ["N", 0.3487, 0.3406, 0.562], ["N", 0.2859, 0.6406, 0.7324], ["O", 0.7176, 0.836, 0.7933], ["Zr", 0.0311, 0.9939, 0.648], ["O", 0.239, 0.1034, 0.6155], ["Sr", 0.5049, 0.8131, 0.7751], ["O", 0.8651, 0.2976, 0.7078], ["O", 0.9789, 0.5584, 0.6136], ["O", 0.4642, 0.3225, 0.6859], ["N", 0.0166, 0.9716, 0.5723], ["Sr", 0.3915, 0.3468, 0.9299], ["O", 0.1905, 0.6758, 0.6629], ["O", 0.1903, 0.954, 0.9145], ["O", 0.6958, 0.0607, 0.6069], ["O", 0.0937, 0.872, 0.6697], ["Zr", 0.2044, 0.4785, 0.7575], ["O", 0.1495, 0.2935, 0.7404], ["N", 0.5063, 0.7762, 0.6256], ["Sr", 0.8658, 0.6227, 0.5814], ["N", 0.5835, 0.1182, 0.6765], ["Sr", 0.0998, 0.5092, 0.6981], ["Sr", 0.3062, 0.6783, 0.9401], ["O", 0.5093, 0.0288, 0.9678], ["O", 0.2289, 0.5122, 0.6119], ["N", 0.9227, 0.892, 0.7314], ["Zr", 0.3263, 0.6336, 0.6448], ["O", 0.5935, 0.6662, 0.7505], ["Zr", 0.2471, 0.253, 0.8501], ["Sr", 0.5483, 0.8655, 0.8874], ["O", 0.858, 0.8141, 0.9202], ["O", 0.1444, 0.6867, 0.8319], ["O", 0.4667, 0.421, 0.6267], ["O", 0.9372, 0.8688, 0.8631], ["O", 0.007, 0.4982, 0.5673], ["Zr", 0.2387, 0.8, 0.7373], ["Sr", 0.7122, 0.3835, 0.6821], ["Sr", 0.4657, 0.5774, 0.5916], ["O", 0.2903, 0.1047, 0.841], ["N", 0.0347, 0.6813, 0.7228], ["Sr", 0.7934, 0.6548, 0.8838], ["O", 0.639, 0.5163, 0.9167], ["O", 0.8025, 0.1786, 0.9637], ["O", 0.7265, 0.983, 0.6997], ["N", 0.4302, 0.5762, 0.6726], ["O", 0.5127, 0.6859, 0.919], ["O", 0.3386, 0.5476, 0.7862], ["Sr", 0.9875, 0.0334, 0.8982], ["Zr", 0.0084, 0.7695, 0.9365], ["Zr", 0.8524, 0.0043, 0.588], ["Sr", 0.8374, 0.3083, 0.5948], ["Sr", 0.1472, 0.0766, 0.7587], ["N", 0.1771, 0.5063, 0.9755], ["Zr", 0.6586, 0.0071, 0.9441], ["O", 0.6207, 0.2596, 0.7336], ["O", 0.9803, 0.6364, 0.9085], ["Zr", 0.4699, 0.1131, 0.7569], ["O", 0.3971, 0.9195, 0.8644], ["O", 0.226, 0.8015, 0.6139], ["Zr", 0.5259, 0.8939, 0.5931], ["O", 0.3471, 0.6944, 0.5699], ["N", 0.6569, 0.838, 0.5736], ["Sr", 0.6726, 0.6524, 0.6568], ["Sr", 0.8557, 0.4479, 0.7477], ["O", 0.4641, 0.0214, 0.573], ["Zr", 0.3511, 0.0179, 0.9435], ["Sr", 0.9187, 0.9662, 0.823], ["Sr", 0.401, 0.1136, 0.8839], ["O", 0.4973, 0.9535, 0.7337], ["O", 0.6868, 0.3816, 0.5719], ["Sr", 0.7415, 0.3995, 0.9378], ["O", 0.5117, 0.5232, 0.9644], ["N", 0.2721, 0.4718, 0.6724], ["Sr", 0.6936, 0.9951, 0.6523], ["O", 0.5301, 0.0555, 0.7871], ["O", 0.7809, 0.5855, 0.7746], ["Zr", 0.3547, 0.3542, 0.6605], ["O", 0.4588, 0.921, 0.9244], ["O", 0.7536, 0.0315, 0.9112], ["N", 0.1852, 0.826, 0.9609], ["O", 0.0663, 0.2192, 0.8365], ["Sr", 0.5098, 0.4793, 0.7953], ["O", 0.1228, 0.7787, 0.5678], ["O", 0.1676, 0.1636, 0.6682], ["Sr", 0.3513, 0.948, 0.8204], ["Sr", 0.028, 0.6867, 0.7942], ["Zr", 0.1445, 0.9295, 0.5944], ["Sr", 0.1398, 0.7978, 0.8708], ["Sr", 0.5393, 0.7524, 0.7133], ["O", 0.9509, 0.08, 0.6228], ["Sr", 0.3366, 0.0573, 0.6855], ["O", 0.5033, 0.2052, 0.9246], ["O", 0.987, 0.8262, 0.6198], ["Zr", 0.8017, 0.7744, 0.7654], ["Zr", 0.6609, 0.1122, 0.7097], ["Zr", 0.6621, 0.6738, 0.9402], ["O", 0.7264, 0.6044, 0.703], ["Sr", 0.4739, 0.2435, 0.5963], ["O", 0.865, 0.5937, 0.6599], ["O", 0.9921, 0.8873, 0.7871], ["N", 0.8368, 0.6473, 0.9605], ["O", 0.2499, 0.2405, 0.8883], ["Sr", 0.1579, 0.2619, 0.5971], ["O", 0.4125, 0.2548, 0.7677], ["O", 0.0447, 0.4753, 0.7762], ["Sr", 0.1758, 0.4861, 0.8218], ["O", 0.8564, 0.892, 0.6667], ["O", 0.3766, 0.4355, 0.8347], ["Zr", 0.1647, 0.6321, 0.5904]]}, "structure_after_r2scan": {"lattice_angstrom": [[9.567, 5.524, 0.0], [-9.567, 5.524, 0.0], [0.0, 0.0, 52.486]], "sites_fractional": [["Ga", 0.0023, 0.502, 0.5327], ["Ga", 0.1615, 0.8293, 0.5337], ["Ga", 0.003, 0.9947, 0.5362], ["Ga", 0.1683, 0.3336, 0.5315], ["Ga", 0.3381, 0.6742, 0.534], ["Ga", 0.3357, 0.1879, 0.5354], ["Ga", 0.4855, 0.4781, 0.5344], ["Ga", 0.6631, 0.8313, 0.5364], ["Ga", 0.4963, 0.0081, 0.5371], ["Ga", 0.6756, 0.3392, 0.5364], ["Ga", 0.8289, 0.6683, 0.5352], ["Ga", 0.8462, 0.1663, 0.5359], ["N", 0.1707, 0.6689, 0.5216], ["N", 0.3291, 0.0075, 0.5246], ["N", 0.1625, 0.1648, 0.5218], ["N", 0.3329, 0.5045, 0.522], ["N", 0.5015, 0.8429, 0.5233], ["N", 0.5102, 0.3307, 0.5207], ["N", 0.6528, 0.659, 0.5234], ["N", 0.8342, 0.9937, 0.523], ["N", 0.6732, 0.168, 0.5251], ["N", 0.8361, 0.5014, 0.5219], ["N", 0.9989, 0.8316, 0.5215], ["N", 0.0027, 0.3357, 0.5213], ["Ga", 0.1672, 0.667, 0.4847], ["Ga", 0.333, 0.0015, 0.4862], ["Ga", 0.1654, 0.1649, 0.4848], ["Ga", 0.334, 0.5016, 0.4847], ["Ga", 0.5012, 0.8355, 0.4858], ["Ga", 0.5021, 0.3331, 0.4844], ["Ga", 0.6646, 0.6659, 0.4858], ["Ga", 0.8336, 0.9987, 0.4859], ["Ga", 0.6678, 0.1673, 0.4866], ["Ga", 0.8328, 0.5001, 0.4851], ["Ga", 0.9993, 0.8331, 0.4849], ["Ga", 0.0, 0.3333, 0.4845], ["N", 0.0, 0.5, 0.4729], ["N", 0.1667, 0.8333, 0.4729], ["N", 0.0, 0.0, 0.4729], ["N", 0.1667, 0.3333, 0.4729], ["N", 0.3333, 0.6667, 0.4729], ["N", 0.3333, 0.1667, 0.4729], ["N", 0.5, 0.5, 0.4729], ["N", 0.6667, 0.8333, 0.4729], ["N", 0.5, 0.0, 0.4729], ["N", 0.6667, 0.3333, 0.4729], ["N", 0.8333, 0.6667, 0.4729], ["N", 0.8333, 0.1667, 0.4729], ["Ga", 0.0, 0.5, 0.4356], ["Ga", 0.1667, 0.8333, 0.4356], ["Ga", 0.0, 0.0, 0.4356], ["Ga", 0.1667, 0.3333, 0.4356], ["Ga", 0.3333, 0.6667, 0.4356], ["Ga", 0.3333, 0.1667, 0.4356], ["Ga", 0.5, 0.5, 0.4356], ["Ga", 0.6667, 0.8333, 0.4356], ["Ga", 0.5, 0.0, 0.4356], ["Ga", 0.6667, 0.3333, 0.4356], ["Ga", 0.8333, 0.6667, 0.4356], ["Ga", 0.8333, 0.1667, 0.4356], ["N", 0.1667, 0.6667, 0.4234], ["N", 0.3333, 1.0, 0.4234], ["N", 0.1667, 0.1667, 0.4234], ["N", 0.3333, 0.5, 0.4234], ["N", 0.5, 0.8333, 0.4234], ["N", 0.5, 0.3333, 0.4234], ["N", 0.6667, 0.6667, 0.4234], ["N", 0.8333, 1.0, 0.4234], ["N", 0.6667, 0.1667, 0.4234], ["N", 0.8333, 0.5, 0.4234], ["N", 0.0, 0.8333, 0.4234], ["N", 1.0, 0.3333, 0.4234], ["Ga", 0.1667, 0.6667, 0.3861], ["Ga", 0.3333, 1.0, 0.3861], ["Ga", 0.1667, 0.1667, 0.3861], ["Ga", 0.3333, 0.5, 0.3861], ["Ga", 0.5, 0.8333, 0.3861], ["Ga", 0.5, 0.3333, 0.3861], ["Ga", 0.6667, 0.6667, 0.3861], ["Ga", 0.8333, 1.0, 0.3861], ["Ga", 0.6667, 0.1667, 0.3861], ["Ga", 0.8333, 0.5, 0.3861], ["Ga", 0.0, 0.8333, 0.3861], ["Ga", 1.0, 0.3333, 0.3861], ["N", 0.0, 0.5, 0.3739], ["N", 0.1667, 0.8333, 0.3739], ["N", 0.0, 0.0, 0.3739], ["N", 0.1667, 0.3333, 0.3739], ["N", 0.3333, 0.6667, 0.3739], ["N", 0.3333, 0.1667, 0.3739], ["N", 0.5, 0.5, 0.3739], ["N", 0.6667, 0.8333, 0.3739], ["N", 0.5, 0.0, 0.3739], ["N", 0.6667, 0.3333, 0.3739], ["N", 0.8333, 0.6667, 0.3739], ["N", 0.8333, 0.1667, 0.3739], ["Ga", 0.0, 0.5, 0.3366], ["Ga", 0.1667, 0.8333, 0.3366], ["Ga", 0.0, 0.0, 0.3366], ["Ga", 0.1667, 0.3333, 0.3366], ["Ga", 0.3333, 0.6667, 0.3366], ["Ga", 0.3333, 0.1667, 0.3366], ["Ga", 0.5, 0.5, 0.3366], ["Ga", 0.6667, 0.8333, 0.3366], ["Ga", 0.5, 0.0, 0.3366], ["Ga", 0.6667, 0.3333, 0.3366], ["Ga", 0.8333, 0.6667, 0.3366], ["Ga", 0.8333, 0.1667, 0.3366], ["N", 0.1667, 0.6667, 0.3244], ["N", 0.3333, 1.0, 0.3244], ["N", 0.1667, 0.1667, 0.3244], ["N", 0.3333, 0.5, 0.3244], ["N", 0.5, 0.8333, 0.3244], ["N", 0.5, 0.3333, 0.3244], ["N", 0.6667, 0.6667, 0.3244], ["N", 0.8333, 1.0, 0.3244], ["N", 0.6667, 0.1667, 0.3244], ["N", 0.8333, 0.5, 0.3244], ["N", 0.0, 0.8333, 0.3244], ["N", 1.0, 0.3333, 0.3244], ["H", 0.3333, 1.0, 0.305], ["H", 0.1667, 0.1667, 0.305], ["H", 0.3333, 0.5, 0.305], ["H", 0.5, 0.8333, 0.305], ["H", 0.6667, 0.6667, 0.305], ["H", 0.6667, 0.1667, 0.305], ["H", 0.8333, 0.5, 0.305], ["H", 0.0, 0.8333, 0.305], ["H", 1.0, 0.3333, 0.305], ["Ga", 0.023, 0.5012, 0.9984], ["Ga", 0.1694, 0.8321, 0.9977], ["Ga", 0.9999, 0.0018, 0.005], ["Ga", 0.1678, 0.3547, 0.9986], ["Ga", 0.3136, 0.6477, 0.0015], ["Ga", 0.3318, 0.1637, 0.9977], ["Ga", 0.5004, 0.5025, 0.9988], ["Ga", 0.6618, 0.8276, 0.9994], ["Ga", 0.4959, 0.9981, 0.0018], ["Ga", 0.6699, 0.3329, 0.003], ["Ga", 0.8382, 0.6611, 0.9971], ["Ga", 0.829, 0.1683, 0.9986], ["N", 0.1647, 0.6722, 0.0144], ["N", 0.3303, 0.0011, 0.0125], ["N", 0.1672, 0.1754, 0.0096], ["N", 0.3404, 0.4977, 0.0144], ["N", 0.4925, 0.8244, 0.011], ["N", 0.4999, 0.3336, 0.0106], ["N", 0.6714, 0.666, 0.0111], ["N", 0.8287, 0.9985, 0.011], ["N", 0.6649, 0.1641, 0.0132], ["N", 0.8439, 0.4982, 0.011], ["N", 0.0005, 0.8339, 0.0112], ["N", 0.9924, 0.3245, 0.013], ["Ga", 0.166, 0.6676, 0.0502], ["Ga", 0.3319, 0.9995, 0.0492], ["Ga", 0.169, 0.1707, 0.0488], ["Ga", 0.3345, 0.4997, 0.0503], ["Ga", 0.4982, 0.8312, 0.049], ["Ga", 0.499, 0.3337, 0.049], ["Ga", 0.6674, 0.6662, 0.0486], ["Ga", 0.8312, 0.0003, 0.0494], ["Ga", 0.6669, 0.1663, 0.0501], ["Ga", 0.8367, 0.5009, 0.0489], ["Ga", 0.0005, 0.8312, 0.0491], ["Ga", 0.9989, 0.3325, 0.0494], ["N", 0.0, 0.5, 0.0617], ["N", 0.1667, 0.8333, 0.0617], ["N", 0.0, 0.0, 0.0617], ["N", 0.1667, 0.3333, 0.0617], ["N", 0.3333, 0.6667, 0.0617], ["N", 0.3333, 0.1667, 0.0617], ["N", 0.5, 0.5, 0.0617], ["N", 0.6667, 0.8333, 0.0617], ["N", 0.5, 0.0, 0.0617], ["N", 0.6667, 0.3333, 0.0617], ["N", 0.8333, 0.6667, 0.0617], ["N", 0.8333, 0.1667, 0.0617], ["Ga", 0.0, 0.5, 0.099], ["Ga", 0.1667, 0.8333, 0.099], ["Ga", 0.0, 0.0, 0.099], ["Ga", 0.1667, 0.3333, 0.099], ["Ga", 0.3333, 0.6667, 0.099], ["Ga", 0.3333, 0.1667, 0.099], ["Ga", 0.5, 0.5, 0.099], ["Ga", 0.6667, 0.8333, 0.099], ["Ga", 0.5, 0.0, 0.099], ["Ga", 0.6667, 0.3333, 0.099], ["Ga", 0.8333, 0.6667, 0.099], ["Ga", 0.8333, 0.1667, 0.099], ["N", 0.1667, 0.6667, 0.1112], ["N", 0.3333, 1.0, 0.1112], ["N", 0.1667, 0.1667, 0.1112], ["N", 0.3333, 0.5, 0.1112], ["N", 0.5, 0.8333, 0.1112], ["N", 0.5, 0.3333, 0.1112], ["N", 0.6667, 0.6667, 0.1112], ["N", 0.8333, 1.0, 0.1112], ["N", 0.6667, 0.1667, 0.1112], ["N", 0.8333, 0.5, 0.1112], ["N", 0.0, 0.8333, 0.1112], ["N", 1.0, 0.3333, 0.1112], ["Ga", 0.1667, 0.6667, 0.1484], ["Ga", 0.3333, 1.0, 0.1484], ["Ga", 0.1667, 0.1667, 0.1484], ["Ga", 0.3333, 0.5, 0.1484], ["Ga", 0.5, 0.8333, 0.1484], ["Ga", 0.5, 0.3333, 0.1484], ["Ga", 0.6667, 0.6667, 0.1484], ["Ga", 0.8333, 1.0, 0.1484], ["Ga", 0.6667, 0.1667, 0.1484], ["Ga", 0.8333, 0.5, 0.1484], ["Ga", 0.0, 0.8333, 0.1484], ["Ga", 1.0, 0.3333, 0.1484], ["N", 0.0, 0.5, 0.1606], ["N", 0.1667, 0.8333, 0.1606], ["N", 0.0, 0.0, 0.1606], ["N", 0.1667, 0.3333, 0.1606], ["N", 0.3333, 0.6667, 0.1606], ["N", 0.3333, 0.1667, 0.1606], ["N", 0.5, 0.5, 0.1606], ["N", 0.6667, 0.8333, 0.1606], ["N", 0.5, 0.0, 0.1606], ["N", 0.6667, 0.3333, 0.1606], ["N", 0.8333, 0.6667, 0.1606], ["N", 0.8333, 0.1667, 0.1606], ["Ga", 0.0, 0.5, 0.1979], ["Ga", 0.1667, 0.8333, 0.1979], ["Ga", 0.0, 0.0, 0.1979], ["Ga", 0.1667, 0.3333, 0.1979], ["Ga", 0.3333, 0.6667, 0.1979], ["Ga", 0.3333, 0.1667, 0.1979], ["Ga", 0.5, 0.5, 0.1979], ["Ga", 0.6667, 0.8333, 0.1979], ["Ga", 0.5, 0.0, 0.1979], ["Ga", 0.6667, 0.3333, 0.1979], ["Ga", 0.8333, 0.6667, 0.1979], ["Ga", 0.8333, 0.1667, 0.1979], ["N", 0.1667, 0.6667, 0.2101], ["N", 0.3333, 1.0, 0.2101], ["N", 0.1667, 0.1667, 0.2101], ["N", 0.3333, 0.5, 0.2101], ["N", 0.5, 0.8333, 0.2101], ["N", 0.5, 0.3333, 0.2101], ["N", 0.6667, 0.6667, 0.2101], ["N", 0.8333, 1.0, 0.2101], ["N", 0.6667, 0.1667, 0.2101], ["N", 0.8333, 0.5, 0.2101], ["N", 0.0, 0.8333, 0.2101], ["N", 1.0, 0.3333, 0.2101], ["H", 0.3333, 1.0, 0.2296], ["H", 0.1667, 0.1667, 0.2296], ["H", 0.3333, 0.5, 0.2296], ["H", 0.5, 0.8333, 0.2296], ["H", 0.6667, 0.6667, 0.2296], ["H", 0.6667, 0.1667, 0.2296], ["H", 0.8333, 0.5, 0.2296], ["H", 0.0, 0.8333, 0.2296], ["H", 1.0, 0.3333, 0.2296], ["Zr", 0.9262, 0.7488, 0.7064], ["O", 0.2725, 0.9924, 0.7343], ["O", 0.3248, 0.1458, 0.963], ["N", 0.9233, 0.1798, 0.5691], ["Sr", 0.5223, 0.4242, 0.7309], ["Sr", 0.9513, 0.0943, 0.7076], ["O", 0.2353, 0.7889, 0.7761], ["O", 0.6589, 0.8322, 0.9631], ["Zr", 0.0422, 0.6908, 0.6449], ["N", 0.367, 0.3396, 0.5634], ["N", 0.2716, 0.6158, 0.7331], ["O", 0.7089, 0.8229, 0.794], ["Zr", 0.0229, 0.9846, 0.6482], ["O", 0.2395, 0.0931, 0.6157], ["Sr", 0.4905, 0.7919, 0.7764], ["O", 0.8473, 0.2792, 0.7073], ["O", 0.9893, 0.541, 0.6164], ["O", 0.4554, 0.3117, 0.6879], ["N", 0.0261, 0.982, 0.5725], ["Sr", 0.4036, 0.3223, 0.9293], ["O", 0.1826, 0.6619, 0.6645], ["O", 0.184, 0.9226, 0.914], ["O", 0.6981, 0.0527, 0.6077], ["O", 0.0726, 0.8525, 0.6724], ["Zr", 0.186, 0.4534, 0.7584], ["O", 0.1228, 0.269, 0.7409], ["N", 0.499, 0.7693, 0.626], ["Sr", 0.8395, 0.5938, 0.5896], ["N", 0.564, 0.1008, 0.6779], ["Sr", 0.0929, 0.4876, 0.6983], ["Sr", 0.3598, 0.6482, 0.942], ["O", 0.5116, 0.0172, 0.9674], ["O", 0.2324, 0.5041, 0.6113], ["N", 0.9119, 0.8753, 0.7326], ["Zr", 0.3177, 0.6217, 0.6446], ["O", 0.5826, 0.6562, 0.7507], ["Zr", 0.2447, 0.2428, 0.8507], ["Sr", 0.5442, 0.8606, 0.8864], ["O", 0.8649, 0.8015, 0.922], ["O", 0.1096, 0.6501, 0.8326], ["O", 0.4763, 0.4129, 0.6283], ["O", 0.9167, 0.8446, 0.8642], ["O", 0.0076, 0.4968, 0.568], ["Zr", 0.2286, 0.7774, 0.7393], ["Sr", 0.701, 0.3672, 0.6809], ["Sr", 0.4679, 0.5708, 0.5923], ["O", 0.2819, 0.0939, 0.8401], ["N", 0.0268, 0.6616, 0.7243], ["Sr", 0.7342, 0.6479, 0.8847], ["O", 0.6464, 0.4926, 0.9208], ["O", 0.8055, 0.1681, 0.9635], ["O", 0.7045, 0.9622, 0.7011], ["N", 0.4229, 0.5636, 0.6718], ["O", 0.5601, 0.6813, 0.9124], ["O", 0.3209, 0.5193, 0.787], ["Sr", 0.9865, 0.0145, 0.8982], ["Zr", 0.0113, 0.75, 0.9365], ["Zr", 0.8533, 0.0011, 0.5877], ["Sr", 0.8445, 0.3005, 0.5961], ["Sr", 0.1287, 0.0592, 0.7596], ["N", 0.1748, 0.5042, 0.9755], ["Zr", 0.6603, 0.9961, 0.9439], ["O", 0.6079, 0.2406, 0.7354], ["O", 0.9712, 0.5993, 0.912], ["Zr", 0.4537, 0.0976, 0.758], ["O", 0.3672, 0.881, 0.8641], ["O", 0.2129, 0.7901, 0.616], ["Zr", 0.5283, 0.8874, 0.5928], ["O", 0.3489, 0.689, 0.5704], ["N", 0.6596, 0.8363, 0.5732], ["Sr", 0.6697, 0.6471, 0.6582], ["Sr", 0.8452, 0.4283, 0.7467], ["O", 0.4694, 0.0144, 0.5728], ["Zr", 0.3491, 0.9915, 0.9431], ["Sr", 0.9122, 0.9489, 0.8237], ["Sr", 0.3728, 0.077, 0.8827], ["O", 0.4769, 0.933, 0.7348], ["O", 0.6884, 0.3627, 0.5725], ["Sr", 0.7716, 0.3867, 0.9347], ["O", 0.4911, 0.5255, 0.9634], ["N", 0.2645, 0.4579, 0.6719], ["Sr", 0.6786, 0.9833, 0.6528], ["O", 0.5021, 0.031, 0.7884], ["O", 0.7599, 0.5631, 0.7733], ["Zr", 0.3536, 0.3439, 0.6606], ["O", 0.4555, 0.8847, 0.9261], ["O", 0.752, 0.0272, 0.9108], ["N", 0.1801, 0.8214, 0.9625], ["O", 0.064, 0.2065, 0.8368], ["Sr", 0.4957, 0.4581, 0.7958], ["O", 0.1353, 0.7827, 0.5686], ["O", 0.1659, 0.1501, 0.6685], ["Sr", 0.317, 0.9148, 0.8205], ["Sr", 0.0022, 0.6552, 0.7942], ["Zr", 0.1362, 0.92, 0.5951], ["Sr", 0.1069, 0.7434, 0.8729], ["Sr", 0.5168, 0.7345, 0.7136], ["O", 0.956, 0.0771, 0.6226], ["Sr", 0.3189, 0.0456, 0.6878], ["O", 0.4972, 0.1693, 0.9216], ["O", 0.9787, 0.8152, 0.6211], ["Zr", 0.7881, 0.7576, 0.7657], ["Zr", 0.6434, 0.0952, 0.7106], ["Zr", 0.6785, 0.6583, 0.9426], ["O", 0.7286, 0.5852, 0.7036], ["Sr", 0.474, 0.2324, 0.5959], ["O", 0.8448, 0.5718, 0.6556], ["O", 0.9793, 0.8635, 0.7879], ["N", 0.8369, 0.6342, 0.9619], ["O", 0.2441, 0.2192, 0.8889], ["Sr", 0.1608, 0.2515, 0.595], ["O", 0.398, 0.2404, 0.7683], ["O", 0.0253, 0.4478, 0.7768], ["Sr", 0.153, 0.462, 0.822], ["O", 0.8478, 0.8964, 0.6666], ["O", 0.3811, 0.4258, 0.8369], ["Zr", 0.1644, 0.6291, 0.5906]]}, "definitions": "The barrier for holes is the channel's valence edge less the insulator's, and that for electrons is the insulator's conduction edge less the channel's. By our own rule, the glass's valence edge passes over one filled level for every 20 anions, which in oxides usually puts it 0.2 to 0.7 eV under the highest, and with nitrogen can put it further. Its conduction edge passes over up to as many empty levels that are spread over fewer than ten atoms.", "run_times": ["r²SCAN and HSE06 on the channel's crystal (4 atoms): 11 s on 16 vCPUs (Intel Xeon).", "melt, quench and vibrations of the glass with PET-MAD, 6 runs (102 atoms): 795 to 1,786 s each on 4 vCPUs (AMD EPYC, Intel Xeon).", "r²SCAN relaxation of the glass in the DFT code, 6 runs (102 atoms): 245 to 1,471 s each on 16 vCPUs (AMD EPYC, Intel Xeon).", "levels of the glass in the DFT code, once with HSE06 and twice with dielectric-dependent PBE0, 6 runs (102 atoms): 294 to 560 s each on 16 vCPUs (AMD EPYC, Intel Xeon).", "melt and quench of the insulator on the channel with PET-MAD, 10 runs (285 atoms): 606 to 1,648 s each on 16 vCPUs (AMD EPYC, Intel Xeon).", "r²SCAN relaxation of the stack in the DFT code, 10 runs (375 atoms): 519 to 2,625 s each on 16 vCPUs (AMD EPYC, Intel Xeon)."]}